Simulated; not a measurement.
{"formula": "TlCd2InF8", "space_group": "P2/m", "property": "effective masses", "method": {"name": "r²SCAN without spin–orbit coupling or phonons, as the bare bands' conductivity masses, averaged over each edge's carriers at 300 K", "program": "The DFT code and BoltzTraP2 26.3.1", "known_error": "In our tests against HSE06 with spin–orbit coupling, r²SCAN's mean masses were 8% off for the electrons of 12 semiconductors and 13% off for the holes of nine, which were mostly too light."}, "notes": ["A carrier's mass is the harmonic mean over directions.", "The distance to the next band is the least at one k-point, among the states within 0.1 eV of the edge.", "Spin–orbit coupling on its heavy atoms can change the masses markedly.", "Coordinates of k are in the reciprocal axes of the conventional cell.", "The remaining notes are on the crystal's structure and ground state.", "Without spin–orbit coupling, the gap in r²SCAN of a halide of Tl or Pb is typically about 10% too narrow."], "values": {"electron_mass_mₑ": 0.77, "electron_masses_by_direction_mₑ": {"at 2° from c": 0.63, "at 2° from the normal to the bc plane": 0.68, "along b": 1.2}, "electron_density_of_states_mass_mₑ": 0.77, "effective_density_of_conduction_states_at_300_K_per_cm3": 1.7e+19, "conduction_bottom_at": "zone-boundary point k = (0, 0.5, 0)", "distance_to_the_next_conduction_band_eV": 2.02, "hole_mass_mₑ": 1.6, "hole_masses_by_direction_mₑ": {"at 18° from a": 0.72, "along b": 3.0, "at 18° from the normal to the ab plane": 7.4}, "hole_density_of_states_mass_mₑ": 2.3, "effective_density_of_valence_states_at_300_K_per_cm3": 8.7e+19, "valence_top_at": "zone-boundary point k = (0.5, 0.5, 0)", "distance_to_the_next_valence_band_eV": 1.91}, "structure": {"cell": {"a": 5.123, "b": 7.313, "c": 5.163, "beta": 90}, "sites": [["Tl", "1a", 0, 0, 0], ["Cd", "2l", 0.5, 0.2509, 0.5], ["In", "1b", 0, 0.5, 0], ["F", "2m", 0.4156, 0, 0.7293], ["F", "2n", 0.3209, 0.5, 0.7333], ["F", "4o", 0.1691, 0.3036, 0.2344]], "relaxed_in": "r²SCAN", "starting_structure": "a calculated one from the Alexandria database"}, "ground_state": {"method": "r²SCAN", "program": "dft", "energy_above_hull_meV_per_atom": 85, "magnetic_order": "none"}, "run_times": {"this_property": ["r²SCAN single point with band energies, 5 runs (12 atoms, 60 k-points): from 8 s to 20 s (both of those: bands at 320 k-points) on 16 vCPUs (Intel Xeon), summing to 69 s.", "BoltzTraP2, band interpolation and Boltzmann transport (12 atoms, 2 bands, 603 irreducible k-points): 6 s on 4 vCPUs (AMD EPYC).", "Together these used 19 vCPU-minutes."]}}